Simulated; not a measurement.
{"formula": "Ti4V(PO4)6", "space_group": "R-3", "property": "magnetic ground state among collinear orders", "method": {"name": "r²SCAN+U (U = 1.4 eV on Ti and 1 eV on V)", "program": "dft", "known_error": "On oxides and halides with a U in our tests, it told rightly whether a magnet has a net moment or is an antiferromagnet in 158 of 184, missed measured ordered moments by 0.3 μB on average, and gave an order to 10 of 11 that really have none. Its competing phases and elements may have used one too. Put on one zero, their energies agreed within 0.13 meV per atom in nine of ten, but about one magnetic run in fifty ended in another state."}, "notes": ["The moments are spins alone, and a site's is that within a sphere whose radius is about 0.4 of its atom's shortest bond.", "In our tests on oxides, the gap in r²SCAN with a U missed measured ones by 0.5 eV on average, and was about as often too wide as too narrow."], "caution": "Some of these results are doubtful; see the notes after them.", "structure": {"cell": {"a": 8.583, "c": 20.738}, "sites": [["Ti", "6c", 0, 0, 0.1458], ["Ti", "6c", 0, 0, 0.3676], ["V", "3a", 0, 0, 0], ["P", "18f", 0.0067, 0.2911, 0.7465], ["O", "18f", 0.0102, 0.1917, 0.8079], ["O", "18f", 0.0123, 0.1922, 0.6871], ["O", "18f", 0.024, 0.197, 0.418], ["O", "18f", 0.0263, 0.8418, 0.9225]], "relaxed_in": "r²SCAN+U (U = 1.4 eV on Ti and 1 eV on V)", "starting_structure": "a guess, made by putting other elements into another crystal's structure, and relaxing or resizing it with learned potentials"}, "values": {"magnetic_order": "ferromagnetic", "kind_of_order_is_decided_in_this_method": false, "net_moment_μB_per_formula_unit": 3.0, "magnetisation_T": 0.079, "site_moments_μB": {"V": 2.3}}, "ground_state": {"method": "r²SCAN+U", "program": "dft", "energy_above_hull_meV_per_atom": 0}, "notes_on_the_results": {"notes": ["The magnetic order is undecided, since the lowest states are too close to rank with confidence. One of them has opposed spins and no net moment, and the values are for another. The spins lie 8.5 Å or more apart and hardly couple, so they would be paramagnetic at all but the lowest temperatures.", "This is the lowest state found from five collinear starts. With the full k-points, and relaxed only where that promised a gain, the best other state, in which the share of V–V pairs that are opposed is 1/3 at 8.51 Å, lies within 0.1 meV per V of it."]}}